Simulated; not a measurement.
{"formula": "CaV2O6", "space_group": "C2/m", "property": "doping limits", "method": {"name": "r²SCAN supercells of the charged native defects, at one k-point, corrected for their size, and set against HSE06's band edges", "program": "VASP 6.6.1, with our DFT code for the band edges and the permittivity, and pydefect 0.10.1 for the correction", "known_error": "Where two crystals' limits differed by 0.75 eV or more, the one with the lower value had reached the higher measured carrier density in 26 of 26 p-type pairs, mostly against three oxides, and 36 of 47 n-type ones, and in wide gaps the limits can be too hopeful by 0.7 eV or more."}, "notes": ["The limits are from vacancies of Ca, V and O; interstitial Ca, V and O; the antisites O on Ca, O on V, Ca on O, V on O, V on Ca and Ca on V. Net charges are in brackets, with any spin. With its electrons paired, each is taken at its usual charges, or, if it has none, at growing charges of both signs, up to one that is too great for it, and beyond 4 only as far as its ions' full charges lead. Unpaired electrons are tried where one of those states has a level for them. A listed state needn't be the defect's stable one anywhere in the gap, and at a high charge may include carriers that the host traps beside it. The supercell has 54 atoms, and its images lie 9.5 Å apart. There, at one mean-value k-point, away from Γ, VASP relaxed 118 defect structures with PBEsol, and then, with r²SCAN, each defect's best at each charge that it held. A relaxation stops, often at its first step in the second functional, once it is predicted to gain under 4 meV more in the first or 8 meV in the second, and that gain is counted. One that runs out of steps may have up to 50 meV left. The size correction (after Kumagai and Oba) uses a static permittivity of 7.4 to 17.5 by axis.", "A limit is the Fermi level at which the first of these native defects costs nothing, and says nothing of whether a dopant dissolves or is shallow.", "Aligned by the mean electrostatic potential, HSE06's valence-band top lies 0.72 eV below r²SCAN's, and its conduction-band bottom 0.63 eV above r²SCAN's, whose gap is 3.16 eV with the supercell's settings. HSE06 can make a gap this wide too narrow, and both limits too hopeful. In our tests the limits were up to 0.7 eV too hopeful in main-group oxides and nitrides, and the gaps fell shortest in salts, while those of titanates and a tantalate were about right. The chemical potentials are bounded by the crystal's competing phases, calculated in our DFT code with r²SCAN at 0 K, and by O₂ at 1000 K and 1 bar, with free energies from CODATA and the NIST-JANAF tables. Any lower form of its own formula is ignored.", "The remaining notes are on the crystal's structure and ground state.", "In our tests on thirteen oxides of pentavalent V, the gap in r²SCAN was from 13% narrower than the measured one to 30% wider, and more often wider."], "caution": "Some of these results are doubtful; see the notes after them.", "structure": {"cell": {"a": 10.114, "b": 3.636, "c": 7.131, "beta": 103.5}, "sites": [["Ca", "2a", 0, 0, 0], ["V", "4i", 0.2362, 0, 0.6712], ["O", "4i", 0.0902, 0, 0.7284], ["O", "4i", 0.246, 0, 0.3964], ["O", "4i", 0.3601, 0, 0.874]], "relaxed_in": "r²SCAN", "starting_structure": "a calculated one from the Materials Project"}, "values": {"host_band_gap_eV": 4.51, "p_type_limit_above_valence_band_eV": 1.98, "n_type_limit_below_conduction_band_eV": 0.38, "growth_for_these_limits": "the best for each doping", "are_only_lower_bounds": true}, "ground_state": {"method": "r²SCAN", "program": "our DFT code", "energy_above_hull_meV_per_atom": 0, "magnetic_order": "none"}, "notes_on_the_results": {"notes": ["p-type limit: 1.98 eV, counted from the valence-band top into the gap. With the Fermi level there, interstitial Ca (2+) costs nothing. This is in the growth that favours p-type doping most, with chemical potentials, counted from the elements at 0 K, of −6.93 eV for Ca, −5.91 eV for V and −1.10 eV for O, in equilibrium with O₂ gas at 1000 K and 1 bar and solid V₂O₅ from our own calculations. The limit depends on how stable solid V₂O₅ really is, for which only a predicted structure was used.", "In that growth, with the Fermi level at the valence-band top, the formation energies, in the order in which the donors would pin it, are −3.96 eV for interstitial Ca (2+), −3.93 eV for V on Ca (2+, spin 1/2), −5.15 eV for V on Ca (3+), −5.81 eV for interstitial V (4+, spin 1/2), −7.06 eV for interstitial V (5+), −2.51 eV for the O vacancy (2+), −5.51 eV for V on O (5+, spin 1), −4.04 eV for V on O (4+, spin 3/2), −0.77 eV for interstitial Ca (+, spin 1/2), −2.89 eV for Ca on O (4+), −2.15 eV for V on O (3+, spin 2), −2.05 eV for Ca on O (3+, spin 1/2), −2.98 eV for Ca on O (5+, spin 1/2), −0.27 eV for the O vacancy (+, spin 1/2), 1.61 eV for Ca on O (2+, spin 1), 3.17 eV for O on Ca (2+), 3.64 eV for O on Ca (+, spin 1/2), 4.56 eV for V on O (+), 4.75 eV for Ca on O (+, spin 3/2) and 6.62 eV for O on V (+). For a lower form of O on Ca (2+), O on Ca (3+), a lower form of Ca on O (2+, spin 1), a lower form of Ca on O (4+), a lower form of V on O (+), a lower form of V on O (5+, spin 1), V on O (7+), V on O (2+) and V on O (6+) there is only a rough estimate from PBEsol, by which each would pin the Fermi level later. Interstitial Ca (2+) has 8 O at 2.37 to 2.72 Å.", "n-type limit: 0.38 eV, counted from the conduction-band bottom into the gap. With the Fermi level there, the Ca vacancy (2−) costs nothing. This is in the growth that favours n-type doping most, with chemical potentials, counted from the elements at 0 K, of −6.13 eV for Ca, −4.54 eV for V and −1.69 eV for O, in equilibrium with solid Ca₂V₂O₇ from the Materials Project and solid V₆O₁₃ from the Materials Project.", "In that growth, with the Fermi level at the conduction-band bottom, the formation energies, in the order in which the acceptors would pin it, are −0.76 eV for the Ca vacancy (2−), 0.75 eV for interstitial O (2−), 2.39 eV for O on V (5−), 3.35 eV for O on V (4−, spin 1/2), 2.72 eV for O on Ca (2−), 5.76 eV for O on Ca (4−), 5.25 eV for O on V (3−), 2.05 eV for interstitial O (−, spin 1/2), 5.30 eV for O on V (2−, spin 1/2), 4.30 eV for O on Ca (−, spin 1/2), 6.89 eV for V on O (−, spin 2) and 7.16 eV for O on V (−). Where a defect costs more at a greater charge, by these energies it never takes that charge with the Fermi level in the gap. For the V vacancy (5−), O on Ca (3−) and Ca on V (3−) there is only a rough estimate from PBEsol, by which each would pin the Fermi level later. Around the Ca vacancy (2−), its 6 nearest O (at first 2.34 Å away) move by up to 0.2 Å outwards.", "O on Ca (4+), O on V (3+) and O on V (2+) are left out, since each doesn't hold that charge here, and takes electrons from the valence band or from distant atoms. O on V (7−), O on V (6−), Ca on O (2−), Ca on O (−), V on O (3−) and V on O (2−) are left out, since each doesn't hold that charge here, and gives electrons to the conduction band or to distant atoms. Whether a defect holds a charge was tested only in PBEsol or r²SCAN, so a state that is left out might be held with the Fermi level between r²SCAN's band edge and HSE06's. The n-type limit lies beyond r²SCAN's own band edge, so such a state could pin the Fermi level sooner. A hole or an electron in a wide orbital that is made of a band's own states is taken to move with that band's edge from r²SCAN to HSE06. The formation energies above include that change, which is 1.26 eV for O on Ca (4−) and 0.63 eV for V on O (−, spin 2).", "A self-trapped electron in the perfect crystal, which isn't counted here, costs nothing with the Fermi level 0.58 eV below the conduction-band bottom, so by this method it pins the Fermi level there first.", "The remaining notes are on the crystal's structure and ground state.", "Only estimates put some other structures of this formula higher, so one may still be lower. They rest partly on stored DFT results in our DFT code's r²SCAN and our DFT code's r²SCAN+rVV10, shifted by a fit to the scale of our DFT code's r²SCAN, and partly on a structure that a learned potential relaxed, and DFT didn't."]}, "run_times": {"this_property": ["Our DFT code, r²SCAN single point (9 atoms, 100 k-points): 4 s on 4 vCPUs (AMD EPYC 9R45).", "Our DFT code, HSE06 single point with band energies (9 atoms, 50 k-points, bands at 4 k-points): 35 s on 16 vCPUs (AMD EPYC).", "Our DFT code, r²SCAN single point with band energies (9 atoms, 162 k-points, bands at 4 k-points): 9 s on 4 vCPUs (AMD EPYC).", "Our DFT code, r²SCAN DFPT Γ-point phonons, permittivity and Born charges with their ground state (9 atoms, 100 k-points, 100-point k-mesh for the density and further k-points of its own for the field's response): 62 s on 4 vCPUs (Intel Xeon Platinum 8488C).", "pydefect, finite-size charge corrections, 162 runs: 2 to 4 s each on 4 vCPUs, summing to 6.1 min.", "Its runs, timed or not, include those on the perfect crystal, and any on an element, but not those behind its hull of competing phases."]}}